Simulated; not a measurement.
{"formula": "C6H24N4O8", "space_group": "P-1", "property": "relaxed structure and formation energy", "method": {"name": "r²SCAN+rVV10", "program": "dft", "known_error": "On molecular and organic crystals with hydrogen in our tests, none with a Hubbard U, it put 14 formation energies 0.1 eV per atom below their measured enthalpies, and made volumes 5% too small, on average. Its competing phases and elements may have used any of our builds. Put on one zero, their energies agreed within 0.13 meV per atom in nine of ten, but about one magnetic run in fifty ended in another state."}, "notes": ["The hull is built from a list of measured and predicted phases of these elements, in the same method. Most of those were relaxed by a learned potential and then loosely by DFT, which in a few left the potential's cell as it was.", "The formation energy leaves out zero-point energy, which matters with so much hydrogen, and in our tests those of compounds rich in N–H bonds lay 0.06 to 0.19 eV per atom below their measured enthalpies.", "The cohesive energy is relative to free atoms, and not to free molecules.", "An organic compound can lie far above the hull and still keep, since its bonds change only over high barriers.", "The groups are judged by their atoms' distances, and leave out bonds to metals.", "A label such as C1 counts that element's sites, in the structure's order.", "The formation energy is relative to graphite, H₂ molecules, O₂ molecules and N₂ molecules.", "Our list of phases has no other structure of this formula, so none was compared.", "In a crystal of molecules, the gap in r²SCAN+rVV10 was typically 35 to 45% narrower than by G₀W₀ in our tests."], "values": {"formation_energy_eV_per_atom": -0.548, "energy_above_hull_meV_per_atom": 176, "cohesive_energy_eV_per_atom": 3.98, "band_gap_eV": 4.98, "gap_is_direct": false, "least_direct_gap_eV": 5.01, "density_g_per_cm3": 1.47, "volume_Å3_per_atom": 7.51, "magnetic_order": "none", "covalent_groups_of_non_metals_per_formula_unit": {"C6H16N4O4": 1, "H2O": 4}, "dimensions_of_bonding": 0, "is_polar": false, "nearest_neighbours_Å": {"H–O": 0.98, "H–N": 1.02, "C–H": 1.09, "C–N": 1.47}, "neighbours": {"C1": "2 N at 1.47 Å and 2 C at 1.52 and 1.53 Å", "C2 and C3": "2 H at 1.09 to 1.10 Å (107 to 109° apart), 1 O at 1.41 to 1.42 Å and 1 C at 1.52 to 1.53 Å (O–C–C 111 to 112°)", "H1": "1 N at 1.02 Å, facing 1 O at 2.07 Å (N–H···O 149°)", "H2, H5, H6 and H10": "1 C at 1.09 to 1.10 Å", "H3, H7, H11 and H12": "1 O at 0.98 to 0.99 Å, facing 1 O at 1.67 to 1.72 Å (O–H···O 161 to 176°)", "H4": "1 O at 0.99 Å, facing 1 N at 1.79 Å (O–H···N 171°)", "H8": "1 O at 1.00 Å, facing 1 N at 1.75 Å (O–H···N 171°)", "H9": "1 N at 1.02 Å, facing 1 O at 1.98 Å (N–H···O 152°)", "O1 and O4": "1 H at 0.99 Å and 1 C at 1.41 to 1.42 Å", "O2 and O3": "2 H at 0.98 to 1.00 Å (106 to 107° apart)", "N1 and N2": "1 H at 1.02 Å, 1 N at 1.44 Å and 1 C at 1.47 Å (N–N–C 113 to 114°)"}, "lowest_mixture_of_other_formulas": [{"formula": "(NH4)2CO3·H2O", "space_group": "Pnma", "share_of_atoms": 0.405, "formation_energy_eV_per_atom": -0.855, "structure_is_from": "OQMD"}, {"formula": "NH3·H2O", "space_group": "Pbca", "share_of_atoms": 0.333, "formation_energy_eV_per_atom": -0.675}, {"formula": "H2O", "space_group": "R-3", "share_of_atoms": 0.143, "formation_energy_eV_per_atom": -1.067, "structure_is_from": "the Materials Project"}, {"formula": "C", "share_of_atoms": 0.119}], "energy_above_that_mixture_meV_per_atom": 176}, "measured": ["Measured at an unlisted temperature: a = 6.307 Å, b = 7.032 Å, c = 8.402 Å, α = 71.01°, β = 74.42° and γ = 85.06° (Kongsutjarit et al., Acta Crystallographica E, 2009; COD 2224153). The relaxed volume is 7.0% smaller. In the measured cell, the relaxed fractional coordinates put every atom but H within 0.09 Å of its measured place, and every H within 0.23 Å. A measured place of H is often rough, above all where it was found with X-rays, which hardly see H and put it too near the atom that it is bonded to.", "Measured: volume 8.08 Å³/atom (296 K, diffraction)."], "structure": {"cell": {"a": 6.152, "b": 6.864, "c": 8.167, "alpha": 71.64, "beta": 74.62, "gamma": 84.75}, "sites": [["C", "2i", 0.0311, 0.4756, 0.1711], ["C", "2i", 0.1803, 0.6319, 0.694], ["C", "2i", 0.1931, 0.5191, 0.2676], ["H", "2i", 0.0996, 0.7644, -0.0082], ["H", "2i", 0.1013, 0.6071, 0.356], ["H", "2i", 0.155, 0.9268, 0.6466], ["H", "2i", 0.1742, 0.1399, 0.8294], ["H", "2i", 0.2485, 0.3726, 0.3484], ["H", "2i", 0.2543, 0.5358, 0.6084], ["H", "2i", 0.2417, 0.9266, 0.3639], ["H", "2i", 0.2408, 0.1023, 0.1811], ["H", "2i", 0.308, 0.3984, -0.0035], ["H", "2i", 0.3064, 0.6441, 0.7629], ["H", "2i", 0.3662, 0.7703, 0.1588], ["H", "2i", 0.3992, 0.0179, 0.7773], ["O", "2i", 0.1287, 0.8283, 0.5878], ["O", "2i", 0.2362, 0.0214, 0.7865], ["O", "2i", 0.3179, 0.9727, 0.2359], ["O", "2i", 0.3818, 0.6313, 0.1449], ["N", "2i", 0.0381, 0.3258, 0.9369], ["N", "2i", 0.1505, 0.3426, 0.0651]], "relaxed_in": "r²SCAN+rVV10", "before_relaxation": {"source": "a measured one from the Crystallography Open Database", "space_group": "P-1", "cell": {"a": 6.307, "b": 7.032, "c": 8.402, "alpha": 71.01, "beta": 74.42, "gamma": 85.06}, "sites": [["C", "2i", 0.0313, 0.4723, 0.1673], ["C", "2i", 0.1767, 0.6338, 0.6996], ["C", "2i", 0.1905, 0.5119, 0.2621], ["H", "2i", 0.0808, 0.742, 0.0068], ["H", "2i", 0.1144, 0.5844, 0.3414], ["H", "2i", 0.161, 0.909, 0.64], ["H", "2i", 0.188, 0.1353, 0.81], ["H", "2i", 0.2401, 0.3846, 0.3303], ["H", "2i", 0.2435, 0.5517, 0.6262], ["H", "2i", 0.253, 0.93, 0.3464], ["H", "2i", 0.254, 0.0766, 0.198], ["H", "2i", 0.2763, 0.3903, 0.0059], ["H", "2i", 0.2819, 0.6472, 0.7609], ["H", "2i", 0.36, 0.7396, 0.161], ["H", "2i", 0.3827, 0.035, 0.765], ["O", "2i", 0.1298, 0.8268, 0.5935], ["O", "2i", 0.2417, 0.0314, 0.7814], ["O", "2i", 0.3111, 0.9649, 0.2387], ["O", "2i", 0.3756, 0.6256, 0.1429], ["N", "2i", 0.0364, 0.3312, 0.9367], ["N", "2i", 0.146, 0.3437, 0.0634]]}}, "notes_on_the_results": {"notes": ["DFT reaches this structure both by itself and after a learned potential has taken the relaxation's first steps. No distortion of lower symmetry was looked for, except any that an order of spins or orbitals brings, so the crystal may be unstable against one.", "Its volume ends 7% smaller than in the measured structure from which it began. The calculation leaves out thermal and zero-point expansion.", "The strongest bonds, judged by their lengths, form separate C₆H₁₆O₄N₄ and H₂O groups, and the shortest contact between those is H–O at 1.67 Å. Between atoms other than H it is O–O at 2.63 Å.", "The relaxed crystal is itself among the listed phases, and the Materials Project or the COD lists a sample in its space group.", "No moments survive from a start with parallel spins.", "The band gap is indirect, from the zone-boundary point k = (0, 0, 0.5) to a point near k = (0.1, 0.25, −0.03). The least direct gap lies at a point near k = (0.12, 0.22, −0.03). Here k is in the reciprocal axes of the conventional cell."]}, "run_times": {"relaxation_and_ground_state": ["The learned potential PET-MAD, first guess at the structure, which DFT may not use (42 atoms): 23 s on 4 vCPUs (AMD EPYC).", "r²SCAN+rVV10 single point, 2 runs (42 atoms, 36 k-points, spin-polarised): 10 to 11 s each on 16 vCPUs (AMD EPYC).", "r²SCAN+rVV10 relaxation, 3 runs (42 atoms): from 13 s (24 k-points, 10 steps) to 20 s (144 k-points, 2 steps) on 16 vCPUs (AMD EPYC), summing to 47 s.", "r²SCAN+rVV10 single point with band energies, 3 runs (42 atoms, 36 k-points): from 8 s (bands at 45 k-points) to 13 s (bands at 140 k-points) on 16 vCPUs (AMD EPYC), summing to 30 s.", "Together these used 28 vCPU-minutes."]}}